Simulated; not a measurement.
{"formula": "Tl2HgSiSe4", "space_group": "I-42m", "property": "infrared spectrum", "method": {"name": "r²SCAN+rVV10, from the harmonic vibrations at Γ and the Born charges, with the response to a field in r²SCAN", "program": "dft", "known_error": "In our tests of r²SCAN on 200 measured infrared and Raman lines of 41 crystals, half of the frequencies were within 1.6% and nine in ten within 7%, soft ones worst, but no intensity was compared with a measurement."}, "notes": ["By symmetry, the optical modes are 2A1 + B1, seen in Raman spectra alone; 4B2 + 6E, seen in both Raman and infrared spectra; and 2A2, seen in neither.", "Only a few kinds of bond are examined in naming a mode's motion, so it may also stretch others.", "The lines are at their harmonic, transverse frequencies. Stability away from Γ wasn't calculated. Intensities are areas, averaged over directions and for a mole of the formula as it's written. A relative one has the largest as 100, and is null where symmetry forbids the line. Brackets give the direction of the field that is absorbed. Only the main shares of the kinetic energy are given.", "The values leave out spin–orbit coupling.", "The remaining notes are on the crystal's structure and ground state.", "Without spin–orbit coupling, a narrow gap in r²SCAN+rVV10 of a compound of Sb, Te, Hg or Tl can be too wide as well as too narrow.", "With spin–orbit coupling a gap in r²SCAN+rVV10 is usually too narrow, so it needn't be nearer the real one than the gap without."], "values": {"infrared_active_lines": 10, "strongest_line_cm-1": 395, "its_intensity_km_per_mol": 619, "total_intensity_km_per_mol": 1857, "highest_polar_longitudinal_frequency_cm-1": 415, "lines": [{"frequency_cm-1": 25, "symmetry": "E (⊥ c)", "relative_intensity": 0, "raman_active": true, "kinetic_energy": "Tl 55%, Hg 38%"}, {"frequency_cm-1": 30, "symmetry": "E (⊥ c)", "relative_intensity": 2, "raman_active": true, "kinetic_energy": "Tl 53%, Hg 33%"}, {"frequency_cm-1": 30, "symmetry": "B2 (∥ c)", "relative_intensity": 8, "raman_active": true, "kinetic_energy": "Tl 57%, Se 23%, Hg 17%"}, {"frequency_cm-1": 44, "symmetry": "A2", "relative_intensity": null, "raman_active": false, "kinetic_energy": "Se 50%, Tl 50%"}, {"frequency_cm-1": 58, "symmetry": "E (⊥ c)", "relative_intensity": 57, "raman_active": true, "kinetic_energy": "Se 48%, Tl 46%"}, {"frequency_cm-1": 91, "symmetry": "A2", "relative_intensity": null, "raman_active": false, "kinetic_energy": "Tl 50%, Se 50%"}, {"frequency_cm-1": 110, "symmetry": "E (⊥ c)", "relative_intensity": 0, "raman_active": true, "kinetic_energy": "Se 90%", "motion": "turns SiSe₄ groups"}, {"frequency_cm-1": 113, "symmetry": "B1", "relative_intensity": null, "raman_active": true, "kinetic_energy": "Se 100%", "motion": "bends SiSe₄ groups"}, {"frequency_cm-1": 118, "symmetry": "B2 (∥ c)", "relative_intensity": 25, "raman_active": true, "kinetic_energy": "Hg 51%, Se 45%"}, {"frequency_cm-1": 136, "symmetry": "E (⊥ c)", "relative_intensity": 19, "raman_active": true, "kinetic_energy": "Se 94%", "motion": "bends SiSe₄ groups"}, {"frequency_cm-1": 159, "symmetry": "A1", "relative_intensity": null, "raman_active": true, "kinetic_energy": "Se 100%", "motion": "bends SiSe₄ groups"}, {"frequency_cm-1": 179, "symmetry": "B2 (∥ c)", "relative_intensity": 26, "raman_active": true, "kinetic_energy": "Se 84%", "motion": "bends SiSe₄ groups"}, {"frequency_cm-1": 211, "symmetry": "A1", "relative_intensity": null, "raman_active": true, "kinetic_energy": "Se 100%", "motion": "stretches Si–Se symmetrically"}, {"frequency_cm-1": 389, "symmetry": "E (⊥ c)", "relative_intensity": 62, "raman_active": true, "kinetic_energy": "Si 83%, Se 17%", "motion": "stretches Si–Se antisymmetrically"}, {"frequency_cm-1": 395, "symmetry": "B2 (∥ c)", "relative_intensity": 100, "raman_active": true, "kinetic_energy": "Si 85%", "motion": "stretches Si–Se antisymmetrically"}]}, "structure": {"cell": {"a": 7.969, "c": 6.744}, "sites": [["Tl", "4c", 0, 0.5, 0], ["Hg", "2a", 0, 0, 0], ["Si", "2b", 0, 0, 0.5], ["Se", "8i", 0.1627, 0.1627, 0.294]], "relaxed_in": "r²SCAN+rVV10", "starting_structure": "a calculated one from the Materials Project"}, "ground_state": {"method": "r²SCAN+rVV10", "program": "dft", "energy_above_hull_meV_per_atom": 0, "magnetic_order": "none"}, "notes_on_the_results": {"notes": ["The Born charges, as means over directions and each element's atoms, are 2.34 for Tl, 2.47 for Hg, 2.43 for Si and −2.40 for Se. A line's dipole needn't follow from the mean Born charges, since their principal values run from 1.86 to 3.24 for Tl, from 1.88 to 3.67 for Hg and from 1.76 to 3.77 for Si."]}, "run_times": {"this_property": ["r²SCAN+rVV10 finite-difference Γ-point phonons with their ground state, 2 runs (8 atoms): 34 s (5×5×5 k-mesh) and 2.5 min (8×8×8 k-mesh) on 16 vCPUs (AMD EPYC).", "r²SCAN DFPT permittivity and Born charges with their ground state (8 atoms, 5×5×5 k-mesh, further k-points of its own for the field's response): 22 s on 16 vCPUs (AMD EPYC).", "Together these used 55 vCPU-minutes."]}}